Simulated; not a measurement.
{"formula": "Sr4PtAu", "space_group": "P4/mmm", "property": "orbital make-up of the electronic states", "method": {"name": "r²SCAN, with Löwdin's projections of the states", "program": "our DFT code", "known_error": "In our tests on 61 crystals, our DFT code and VASP agreed within 0.05 eV on a centre and 1 point on a share nine times in ten, but another choice of orbitals often changes a share by 10 to 60% of itself, and typically moves a centre by 0.1 eV, or by 0.3 for an early metal's d and 0.7 for a metal's p."}, "notes": ["Our DFT code projects the states on free atoms' orbitals, made orthogonal by Löwdin's method, and our own script averages over energy, so counts and shares are approximate.", "A shell's centre is the mean energy of the middle 80% of its filled states, over all its element's atoms, and its marks are the means around their 10% and 90% points. Its count includes its share of the bonds, so a formally empty shell has one too.", "Energies are from the Fermi level, and states are counted down to −12 eV. A shell may have gaps between its marks, so its centre is a mean and needn't be a level. Weight in a distant band can pull a mark far out, and the centre too.", "Densities of states are of both spins, and are converged to about 5%, except beside narrow peaks and in dips. Those at the Fermi level are averaged over about 0.1 eV, so beside a steep edge they take in its tail.", "The rest of the states lies in shells that aren't named, such as most elements' outer s, or in no orbital, as between the atoms. Most metals' empty p shells aren't projected on, so their neighbours' counts and shares take in part of that weight.", "The empty d shell of Sr is projected on for the shares, and not for the counts.", "The d shell of Sr is wide enough to take in part of the neighbours' states, so its weight at the Fermi level can be too high.", "These states are calculated without spin–orbit coupling, which would split Au 5d and Pt 5d."], "values": {"filled_shells": {"Pt 5d": {"electrons_per_atom": 9.6, "centre_eV": -3.05, "lower_mark_eV": -3.1, "upper_mark_eV": -3.0}, "Au 5d": {"electrons_per_atom": 9.9, "centre_eV": -4.96, "lower_mark_eV": -5.0, "upper_mark_eV": -4.9}}, "states_at_the_fermi_level_per_eV_per_atom": 0.62, "mean_states_per_eV_per_atom_in_ranges_from_the_fermi_level": {"−1.5 to 0 eV": 0.53, "−0.3 to 0 eV": 0.45, "0 to 0.3 eV": 0.83, "0 to 1.5 eV": 0.93}, "shares_at_the_fermi_level_percent": {"Sr 4d": 68, "Pt 5d": 2, "Au 5d": 1, "the rest": 30}, "states_at_the_fermi_level_per_eV_per_atom_of_its_element": {"Sr 4d": 0.63, "Pt 5d": 0.061, "Au 5d": 0.023}}, "structure": {"cell": {"a": 5.291, "c": 7.506}, "sites": [["Sr", "4i", 0, 0.5, 0.2426], ["Pt", "1a", 0, 0, 0], ["Au", "1d", 0.5, 0.5, 0.5]], "relaxed_in": "r²SCAN", "starting_structure": "a calculated one from the Alexandria database"}, "ground_state": {"method": "r²SCAN", "program": "our DFT code", "energy_above_hull_meV_per_atom": 39, "magnetic_order": "none"}, "notes_on_the_results": {"notes": ["Within 1.5 eV of the Fermi level the density of states, per eV and atom and averaged over about 0.1 eV, is highest (1.41) at +0.40 eV. It stays above half of that from +0.03 to +1.03 eV. Within 1.5 eV of the Fermi level it is lowest (0.076) at −0.55 eV."]}, "run_times": {"this_property": ["Our DFT code, r²SCAN single point with density of states, 2 runs (6 atoms, 245 k-points, 1,521-point k-mesh for the density of states): 30 to 31 s each on 4 vCPUs (AMD EPYC).", "Of these, the runs added for the analysis of the shells (methods run: r²SCAN) used 2.0 vCPU-minutes.", "Of these, the runs added for the analysis of the Fermi level (methods run: r²SCAN) used 2.1 vCPU-minutes.", "A calculation may also rest on runs that weren't added for it."]}}